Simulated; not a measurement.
{"property": "adsorption energy", "adsorbate": "SiHCl3", "adsorbate_name": "trichlorosilane", "adsorbate_formula": "HCl3Si", "surface": "bare Pt(111)", "series": ["Adsorption of the chlorosilanes on bare Pt(111), changing the number of Cl", "Adsorption of SiHCl3 on the close-packed faces of bare metals, changing the metal"], "definition": "The energy of the slab with one adsorbate, less those of the relaxed clean slab and the free adsorbate, so that a negative one means binding. It has no zero-point, thermal or spin–orbit term.", "method": "Plane-wave PAW DFT, with a dipole correction and Gaussian smearing of 0.2 eV, extrapolated to none. r²SCAN+rVV10 relaxed the slabs at a cutoff of 570 eV with a Γ-centred 3×3 mesh. rev-vdW-DF2 and vdW-DF2 each relaxed the lowest structure and its references again, with no search of its own (so a looser form may be lower in it) and with the slab scaled to its own lattice, at 510 eV (570 for vdW-DF2). The free adsorbate is in a box, at Γ with 0.01 eV of smearing. The DFT code's cutoffs are the middle of a smooth edge, and its single points have its search for lower electronic states. The slab's runs have no spin.", "slab": "The slab was cut from the bulk crystal, with 4 atomic layers. The lowest 2 are held at the bulk's places. Its cell has 64 Pt, and one adsorbate on one side, which is 0.94 per nm².", "search": "The learned potential PET-MAD with D3 and another learned potential proposed poses from 208 starts and 48 further moves. DFT took a few steps in 17 trials, and went on to relax 9. The search was for the whole molecule, and didn't look for its reactions, whose products may lie much lower. Starts were put in contact, so a barrier may lie between the gas and a structure here.", "known_errors": "Against 16 measured energies of NH₃ and small organic molecules on Cu, Ag, Au and Pt, r²SCAN+rVV10 failed our check. It missed them by 0.22 eV on average (31% of their mean), always binding too strongly, and changes between like cases by 0.22 eV (42%). The other methods' errors in the energies were 11% in rev-vdW-DF2, 34% in vdW-DF2 and 55% in RPBE (4 cases). None of those adsorbates had Cl or Si. Against the RPA on its own structures, on Cu, Ru, Mo and TiN, r²SCAN+rVV10 bound molecules more strongly by 0.42 eV on average (44%, in 38 cases), and atoms and radicals by 0.45 eV (12%, in 17). rev-vdW-DF2 did so by 21% and 13%. In 70 random cases, two searches that were at least as thorough as this one differed by over 0.05 eV in five (by up to 1.2 eV, or about 50%), and in a sixth only one of them found a minimum with the molecule whole. So a lower structure is missed in a few per cent or more. In 25 cases, 1.3 to 2 times the area moved the energy by 0.02 eV on average (1%), and 0.19 at most. On ten metallic faces two more held layers moved CO's and O's energies by 0.06 eV on average (2%), and by 0.13 at most.", "notes": ["The energies here count from the unsheared slab, with the crystal's own stacking."], "adsorption_energy_eV": {"r²SCAN+rVV10": -0.69, "rev-vdW-DF2": -0.52, "vdW-DF2": -0.46}, "agreement": "The 3 functionals agree on the sign. They span 0.23 eV, or 33% of r²SCAN+rVV10's value.", "lower_product_from_another_start": {"about": "So in r²SCAN+rVV10 the whole adsorbate is at best metastable. The barrier to this wasn't calculated and may be high, and other products may lie lower.", "binding": "It is split into Cl3Si (bonded to the surface's Pt) and H (bonded to the surface's Pt). Within the adsorbate 1 Si–H bond opened.", "energy_from_the_same_zero_eV": {"r²SCAN+rVV10": -2.43, "rev-vdW-DF2": -2.06, "vdW-DF2": -1.34}}, "log10_of_the_desorption_rate_per_s": {"about": "Only an estimate, which takes the binding energy for the barrier. Its prefactor of 1e16 per second is assumed, and could be off by two or three powers of ten. Each 0.1 eV of error in the energy is about another, and r²SCAN+rVV10 mostly binds too strongly, so the true rate is probably higher, and may lie outside the range. A reaction may come first.", "150 °C": {"r²SCAN+rVV10": 8, "range_over_the_functionals": [8, 11]}, "300 °C": {"r²SCAN+rVV10": 10, "range_over_the_functionals": [10, 12]}}, "in_r²SCAN+rVV10": {"geometry": {"about": "A bond here is a distance within 0.4 Å of the sum of two covalent radii, or 0.3 Å with H.", "binding": "No atom of it is within bonding distance of the surface, and it has no ordinary hydrogen bond.", "pair_that_comes_nearest_to_a_bond_ang": {"adsorbate Cl to surface Pt": 3.11}, "height_of_its_lowest_Cl_over_the_outermost_Pt_ang": 3.1, "its_most_changed_bonds_free_and_adsorbed_ang": {"Si–Cl": [[2.03, 2.034], [2.03, 2.034], [2.03, 2.034]], "Si–H": [[1.466, 1.467]]}, "largest_move_in_the_slab_but_for_H_ang": {"Pt": 0.01}, "shortest_distance_to_its_periodic_images_ang": 7.77}, "parts_of_the_energy_eV": {"straining_the_slab": 0.0, "straining_the_adsorbate": 0.0, "joining_the_two_in_those_shapes": -0.69}, "rVV10's_term_within_the_whole_eV": -0.47, "bader_charges_e": {"net_on_the_adsorbate's_atoms": 0.05}, "dipole_of_the_free_adsorbate_debye": 0.76, "work_function_clean_and_covered_eV": [5.82, 5.05], "d_band_centre_of_the_clean_site_from_the_fermi_level_eV": {"Pt": -2.36}, "vibrations": {"about": "Harmonic and unscaled. The slab is fixed. Modes against the surface are rough, and those under 100 cm⁻¹ aren't listed.", "free_per_cm": [2303, 805, 803, 595, 593, 489, 250, 173, 173], "adsorbed_per_cm": [2298, 781, 780, 574, 574, 479, 243, 170, 170], "change_of_zero_point_energy_on_adsorption_eV": 0.01}, "structure": {"about": "In Å, from the slab's nearest atom, with z along the outward normal.", "cell_ang": [[11.102, 0.0, 0.0], [-5.551, 9.615, 0.0], [0.0, 0.0, 28.0]], "adsorbate": ["Si 0.01 1.61 3.77", "H 0.00 1.61 5.23", "Cl -1.66 2.57 3.10", "Cl 0.01 -0.31 3.10", "Cl 1.67 2.58 3.10"], "nearest_atoms_of_the_slab": ["Pt 0.00 0.00 0.00", "Pt -1.39 2.42 0.00", "Pt 1.40 2.42 0.00", "Pt 2.78 4.82 -0.01", "Pt 4.17 2.41 -0.01", "Pt 1.39 -2.40 -0.01", "Pt -2.78 4.82 -0.01", "Pt -4.17 2.41 -0.01", "Pt -1.39 -2.40 -0.01", "Pt 2.78 0.00 -0.01"]}}, "as_the_other_functionals_relaxed_it": {"rev-vdW-DF2": {"lattice_longer_by_percent": 0.7, "distance_from_its_Cl_to_Pt_ang": 3.22}, "vdW-DF2": {"lattice_longer_by_percent": 4.9, "distance_from_its_Cl_to_Pt_ang": 3.5}}, "orbital_levels_from_the_vacuum_eV": {"about": "An empty level within 1.2 eV of the vacuum is left out.", "r²SCAN+rVV10": {"free_adsorbate": {"highest_filled": -8.33}}}, "runs_below": "They are those on the slab with its adsorbate, and any that ran out of memory. The references' had like inputs, and are left out with their warnings. The first steps were stopped after six on purpose, which the DFT code can call a failure.", "run_times": ["relaxations with a learned potential, and not DFT (69 atoms): 21 s on one shared H100.", "search for poses with the learned potential PET-MAD-S 1.6.0 and D3 (69 atoms): 857 s on 16 vCPUs (AMD EPYC).", "r²SCAN+rVV10 first steps from several poses in the DFT code, 5 runs (69 atoms): 665 to 2,489 s each on 8 vCPUs (AMD EPYC, Intel Xeon).", "r²SCAN+rVV10 relaxation, 8 runs (69 atoms): 352 to 1,201 s each on 8 vCPUs (AMD EPYC, Intel Xeon).", "r²SCAN+rVV10 forces at displaced structures, for vibrations, in the DFT code (69 atoms): 10,123 s on 8 vCPUs (Intel Xeon).", "r²SCAN+rVV10 single point, 2 runs (69 atoms): 593 to 1,180 s each on 8 vCPUs (Intel Xeon).", "rev-vdW-DF2 relaxation, 2 runs (69 atoms): 302 to 412 s each on 8 vCPUs (Intel Xeon).", "rev-vdW-DF2 single point, 2 runs (69 atoms): 88 to 156 s each on 8 vCPUs (AMD EPYC, Intel Xeon).", "vdW-DF2 relaxation, 2 runs (69 atoms): 675 to 921 s each on 8 vCPUs (Intel Xeon).", "vdW-DF2 single point, 2 runs (69 atoms): 118 to 185 s each on 16 vCPUs (AMD EPYC, Intel Xeon)."]}